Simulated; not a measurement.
{"formula": "Ag2ZnSiO4", "space_group": "Pc", "property": "Seebeck coefficient against doping and temperature", "of": {"carriers": "electrons"}, "method": {"name": "Boltzmann equation at a constant relaxation time, on HSE06's bands with spin–orbit coupling, as our own script fitted them to its levels and r²SCAN's", "program": "The DFT code and BoltzTraP2 26.3.1", "known_error": "In our tests on 16 doped crystals with gaps under 1 eV in r²SCAN, it missed 66 measured coefficients by 20 μV/K in the median, and nine in ten by under 70."}, "notes": ["BoltzTraP2 interpolated the bands from 251 k-points that symmetry leaves distinct, and misses further points near the edges by about 1 meV.", "Each mass is that of one parabolic band with as many electrons and the same conductivity or Seebeck coefficient.", "The values without an axis are for grains of all orientations side by side. In so low a symmetry the axes are the conductivity's principal ones, which are found anew at each doping and temperature.", "While one sign of carrier conducts, the coefficient depends on how the relaxation time changes with energy, and not on its length. The second set of values has scattering in proportion to the density of states, which in doped crystals missed measurements by more, nearly always falling short, and sometimes had the wrong sign.", "The highest power factor is sought among the dopings of 10¹⁷ to 10²¹ per cm³ that give the coefficient the carriers' own sign, and leave the Fermi level within 0.5 eV of the gap.", "Doping only moves the Fermi level in the static crystal's bands, which is crude at 10²¹ per cm³. Phonon drag and polarons are left out, and whether the crystal can be so doped or so heated isn't calculated.", "The remaining notes are on the crystal's structure and ground state.", "r²SCAN puts Cu's and Ag's filled d levels too high, so such a compound's gap is typically 0.8 to 1.5 eV too narrow, and can close."], "caution": "Some of these results are doubtful; see the notes after them.", "values": {"net_doping_per_cm3": [1e+18, 1e+19, 1e+20, 1e+21], "seebeck_coefficient_microvolt_per_K": {"300 K": [-365, -178, -52, null], "600 K": [-456, -262, -99, null], "900 K": [-510, -314, -137, null]}, "seebeck_coefficient_with_scattering_by_density_of_states_microvolt_per_K": {"300 K": [-316, -138, -32, null], "600 K": [-406, -215, -66, null], "900 K": [-459, -264, -96, null]}, "seebeck_coefficient_by_axis_microvolt_per_K": {"best conducting": {"300 K": [-364, -178, -52, null], "600 K": [-455, -261, -98, null], "900 K": [-509, -313, -136, null]}, "second": {"300 K": [-365, -179, -52, null], "600 K": [-456, -262, -99, null], "900 K": [-510, -314, -137, null]}, "third": {"300 K": [-365, -179, -53, null], "600 K": [-456, -262, -99, null], "900 K": [-510, -314, -137, null]}}, "conductivity_over_relaxation_time_1e18_per_ohm_m_s": {"300 K": [0.075, 0.75, 7.0, null], "600 K": [0.073, 0.73, 6.9, null], "900 K": [0.071, 0.71, 6.8, null]}, "conductivity_over_relaxation_time_by_axis_1e18_per_ohm_m_s": {"best conducting": {"300 K": [0.085, 0.84, 7.9, null], "600 K": [0.082, 0.82, 7.7, null], "900 K": [0.08, 0.79, 7.6, null]}, "second": {"300 K": [0.076, 0.75, 7.1, null], "600 K": [0.074, 0.73, 7.0, null], "900 K": [0.072, 0.71, 6.9, null]}, "third": {"300 K": [0.065, 0.65, 6.1, null], "600 K": [0.064, 0.63, 6.0, null], "900 K": [0.062, 0.62, 5.9, null]}}, "fermi_level_above_the_conduction_band_bottom_eV": {"300 K": [-0.04, 0.03, 0.2, null], "600 K": [-0.14, -0.02, 0.19, null], "900 K": [-0.27, -0.08, 0.17, null]}, "conductivity_mass_in_electron_masses": {"300 K": [0.37, 0.38, 0.4, null], "600 K": [0.39, 0.39, 0.41, null], "900 K": [0.4, 0.4, 0.41, null]}, "seebeck_mass_in_electron_masses": {"300 K": [0.37, 0.37, 0.38, null], "600 K": [0.37, 0.37, 0.38, null], "900 K": [0.38, 0.38, 0.39, null]}, "highest_power_factor_over_relaxation_time_1e10_W_per_m_K2_s": {"300 K": 2.5, "600 K": 7.0, "900 K": 13}, "doping_at_that_power_factor_per_cm3": {"300 K": 2e+19, "600 K": 6e+19, "900 K": 1e+20}, "seebeck_coefficient_at_that_power_factor_microvolt_per_K": {"300 K": -131, "600 K": -131, "900 K": -132}, "gap_of_these_bands_eV": 2.18}, "structure": {"cell": {"a": 5.468, "b": 5.454, "c": 8.779, "beta": 127.53}, "sites": [["Ag", "2a", 0, 0.1992, 0], ["Ag", "2a", 0.2194, 0.2986, 0.7348], ["Zn", "2a", 0.4805, 0.1912, 0.4919], ["Si", "2a", 0.7337, 0.3117, 0.2436], ["O", "2a", 0.0643, 0.2892, 0.2812], ["O", "2a", 0.4735, 0.154, 0.0509], ["O", "2a", 0.6248, 0.4012, 0.7109], ["O", "2a", 0.7683, 0.2069, 0.4305]], "relaxed_in": "r²SCAN", "starting_structure": "a measured one from the Crystallography Open Database"}, "ground_state": {"method": "r²SCAN", "program": "dft", "energy_above_hull_meV_per_atom": 15, "magnetic_order": "none"}, "notes_on_the_results": {"notes": ["The bands are r²SCAN's, corrected by a fit to HSE06's own levels at 40 k-points. Near the edges the fit misses a point that is left out of it by about 2 meV, on average.", "The bands have a gap of 2.18 eV, against a gap of 0.99 eV in r²SCAN with spin–orbit coupling.", "Within 0.3 eV of their bottom, the conduction bands have minima at Γ (one valley).", "A null Seebeck coefficient at one doping is where the Fermi level would lie over 0.5 eV beyond the gap, which wasn't calculated."]}, "run_times": {"this_property": ["r²SCAN+SOC single point with band energies, 6 runs (16 atoms, 54 k-points): from 34 s (bands at 10 k-points) to 3.4 min (bands at 89 k-points) on 16 vCPUs, summing to 9.3 min.", "Gaussian-process model of a hybrid's correction to the bands, 3 runs: 2 to 5 s each on 4 vCPUs (AMD EPYC), summing to 9 s.", "HSE06+SOC single point with band energies, 3 runs (16 atoms, 3×3×3 k-mesh, light settings): from 5.2 min (bands at 9 k-points) to 14 min (bands at 12 k-points) on 16 vCPUs, summing to 29 min.", "BoltzTraP2, band interpolation and Boltzmann transport (16 atoms, 22 bands, 251 irreducible k-points): 9 s on 4 vCPUs (AMD EPYC).", "BoltzTraP2, band interpolation and search for valleys (16 atoms, 22 bands, 251 irreducible k-points): 4 s on 4 vCPUs (AMD EPYC).", "Together these used 10 vCPU-hours."]}}